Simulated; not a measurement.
{"formula": "TiTa3Fe8", "space_group": "R3m", "property": "relaxed structure and formation energy", "method": {"name": "r²SCAN", "program": "dft", "known_error": "On magnetic metals in our tests, it missed measured formation enthalpies by 0.08 eV per atom and volumes by 2% on average. Its competing phases and elements may have used any of our builds. Put on one zero, their energies agreed within 0.13 meV per atom in nine of ten, but about one magnetic run in fifty ended in another state."}, "notes": ["A learned potential took the relaxation's first steps, and DFT finished it. No distortion of lower symmetry was looked for, except any that an order of spins or orbitals brings, so the crystal may be unstable against one.", "The values with spin–orbit coupling rest on a further run, with no atom moved and the spins started along c. All the others leave it out.", "The hull is built from a list of measured and predicted phases of these elements, in the same method. Most of those were relaxed by a learned potential and then loosely by DFT, which in a few left the potential's cell as it was.", "In our tests the cohesive energies of 22 transition metals missed by 0.4 eV per atom on average, and a compound carries its elements' errors in proportion.", "The states at the Fermi level are averaged over about 0.1 eV.", "A label such as Ta1 counts that element's sites, in the structure's order.", "The formation energy is relative to ω-Ti (lower in r²SCAN than its usual form), bcc Ta and ferromagnetic bcc Fe.", "Our list of phases has no other structure of this formula, so none was compared.", "r²SCAN puts the magnetic metals Cr, Fe and Co too low in energy beside many of their compounds, so one that has been made can seem unstable, most of all where that element is among its competing phases. In our tests, the formation energies of CoSb, Co₂P, Zr₂Co, HfCo₂, FeGe, FeSi and Cr₃Si lay about 0.1 to 0.2 eV per atom above measured ones, but those of Pt's alloys with Cr or Fe (CrPt₃, FePt, FePt₃ and Fe₃Pt) lay about as far below.", "A non-collinear magnetic order, of which none was calculated, may be lower.", "r²SCAN can give a metal moments that are too large, or that the real one lacks, and can choose the wrong order."], "structure": {"cell": {"a": 4.835, "c": 23.725}, "sites": [["Ti", "3a", 0, 0, 0], ["Ta", "3a", 0, 0, 0.1249], ["Ta", "3a", 0, 0, 0.4999], ["Ta", "3a", 0, 0, 0.6253], ["Fe", "3a", 0, 0, 0.3125], ["Fe", "3a", 0, 0, 0.8126], ["Fe", "9b", 0.1666, 0.8334, 0.3955], ["Fe", "9b", 0.1665, 0.8335, 0.8963]], "relaxed_in": "r²SCAN", "before_relaxation": {"source": "a calculated one from the Alexandria database", "space_group": "R3m", "cell": {"a": 4.806, "c": 23.505}, "sites": [["Ti", "3a", 0, 0, 0], ["Ta", "3a", 0, 0, 0.124], ["Ta", "3a", 0, 0, 0.5008], ["Ta", "3a", 0, 0, 0.6264], ["Fe", "3a", 0, 0, 0.3129], ["Fe", "3a", 0, 0, 0.813], ["Fe", "9b", 0.1665, 0.8335, 0.3961], ["Fe", "9b", 0.1667, 0.8333, 0.8962]]}}, "values": {"formation_energy_eV_per_atom": -0.11, "energy_above_hull_meV_per_atom": 6, "cohesive_energy_eV_per_atom": 5.6, "band_gap_eV": 0.0, "states_at_fermi_level_per_eV_per_atom": 0.88, "unenhanced_sommerfeld_coefficient_mJ_per_K2_per_mol_of_atoms": 2.07, "density_g_per_cm3": 10.76, "volume_Å3_per_atom": 13.34, "magnetic_order": "ferrimagnetic", "kind_of_order_is_decided_in_this_method": true, "net_moment_μB_per_formula_unit": 15.49, "formation_energy_with_spin_orbit_eV_per_atom": -0.115, "band_gap_with_spin_orbit_eV": 0.0, "states_at_fermi_level_with_spin_orbit_per_eV_per_atom": 0.87, "dimensions_of_bonding": 3, "is_polar": true, "nearest_neighbours_Å": {"Fe–Fe": 2.41, "Ta–Fe": 2.83, "Ti–Fe": 2.83}, "neighbours": {"Ti": "12 Fe at 2.83 Å and 4 Ta at 2.96 Å", "Ta1": "12 Fe (9 at 2.84 and 3 at 2.85 Å), 3 Ta at 2.96 Å and 1 Ti at 2.96 Å", "Ta2": "12 Fe (3 at 2.83 and 9 at 2.84 Å) and 4 Ta (3 at 2.96 and 1 at 2.98 Å)", "Ta3": "12 Fe at 2.83 Å, 3 Ti at 2.96 Å and 1 Ta at 2.98 Å", "Fe1": "6 Fe at 2.41 Å, 3 Ta at 2.83 Å and 3 Ti at 2.83 Å [icosahedron]", "Fe2": "6 Fe at 2.43 Å and 6 Ta (3 at 2.83 and 3 at 2.84 Å) [icosahedron]", "Fe3": "6 Fe (1 at 2.41, 4 at 2.42 and 1 at 2.43 Å), 4 Ta (1 at 2.83 and 3 at 2.84 Å) and 2 Ti at 2.83 Å [icosahedron]", "Fe4": "6 Fe (1 at 2.41, 4 at 2.42 and 1 at 2.43 Å), 1 Ti at 2.83 Å and 5 Ta (2 at 2.83, 2 at 2.84 and 1 at 2.85 Å) [icosahedron]"}, "lowest_mixture_of_other_formulas": [{"formula": "TaFe2", "space_group": "P6_3/mmc", "share_of_atoms": 0.75, "formation_energy_eV_per_atom": -0.083, "structure_is_from": "the Materials Project"}, {"formula": "TiFe2", "space_group": "Fd-3m", "share_of_atoms": 0.25, "formation_energy_eV_per_atom": -0.218, "structure_is_by_analogy": true}], "energy_above_that_mixture_meV_per_atom": 6}, "notes_on_the_results": {"notes": ["The TiFe₂ in the mixture lies 7 meV per atom below a measured form, which is in space group P6_3/mmc (COD 1539904).", "The relaxed crystal is itself among the listed phases, one from Alexandria."]}, "run_times": {"relaxation_and_ground_state": ["The learned potential PET-OMat, first guess at the structure, which DFT may not use (12 atoms): 8 s on 4 vCPUs (Intel Xeon).", "r²SCAN single point, 2 runs (12 atoms, spin-polarised): 54 s (64 k-points) and 88 s (256 k-points, light settings) on 4 vCPUs (AMD EPYC).", "r²SCAN relaxation, 2 runs (12 atoms, 256 k-points, spin-polarised, 6 steps): 25 to 98 s each on 16 vCPUs (AMD EPYC).", "r²SCAN single point, 21 runs (12 atoms, 256 k-points, light settings): from 17 s to 51 s (spin-polarised) on 4 vCPUs (AMD EPYC), summing to 12 min.", "r²SCAN single point, 55 runs (spin-polarised): from 13 s (24 atoms, 128 k-points, light settings) to 97 s (12 atoms, 600 k-points) on 16 vCPUs (AMD EPYC), summing to 31 min.", "r²SCAN single point with band energies (12 atoms, 500 k-points, bands at 154 k-points, spin-polarised): 44 s on 16 vCPUs (AMD EPYC).", "r²SCAN single point with density of states (12 atoms, 108 k-points, 864-point k-mesh for the density of states, spin-polarised): 19 s on 16 vCPUs (AMD EPYC).", "r²SCAN+SOC single point with density of states (12 atoms, 108 k-points, 864-point k-mesh for the density of states): 58 s on 16 vCPUs (AMD EPYC).", "Together these used 10 vCPU-hours."]}}